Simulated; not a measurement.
{"formula": "HgO", "space_group": "Pnma", "property": "surface energy and band edges", "of": {"face": "(0 1 0)", "termination": "HgO, with HgO at 2.74 Å beneath it as cut"}, "method": {"name": "r²SCAN+rVV10 on a slab, with HSE06 for the band edges that are marked so", "program": "dft", "known_error": "In our tests on ten faces, ionisation energies were on average 0.4 eV off in HSE06 and 0.8 in r²SCAN, and up to 1.1 and 1.7 too low (MgO), and seven faces' affinities 0.3 and 0.4 eV off on average, and up to 0.9 and 1.2; the surface energy is untested."}, "notes": ["Layers, chains or molecules can stay where the learned potential left them, with forces under the limit, so the outer atoms' moves are unsure.", "The cut breaks only long contacts, 17.1 Hg–O (2.81 Å) per nm², for the two new faces together.", "The slab is bare and stoichiometric. A learned potential (PET-OMat) chose its cut and starting positions, from which r²SCAN+rVV10 relaxed it, with its middle held. A reconstruction may have been missed.", "The values leave out spin–orbit coupling.", "The remaining notes are on the crystal's structure and ground state.", "The gap in r²SCAN+rVV10 is typically 20 to 30% too narrow, by our tests."], "values": {"surface_energy_J_per_m2": 0.38, "ionisation_energy_eV": 5.78, "electron_affinity_eV": 4.28, "ionisation_energy_hse06_eV": 6.31, "electron_affinity_hse06_eV": 3.92, "gap_at_face_eV": 1.5, "tensile_surface_stress_averaged_over_directions_N_per_m": 0.5, "outer_atoms_move_out_from_slab_middle_A": {"Hg": 0.0, "O": -0.01}}, "structure": {"cell": {"a": 6.642, "b": 5.484, "c": 3.519}, "sites": [["Hg", "4c", 0.1146, 0.25, 0.249], ["O", "4c", 0.3636, 0.25, 0.5857]], "relaxed_in": "r²SCAN+rVV10", "starting_structure": "a measured one from the Crystallography Open Database", "slab": {"atoms": 32, "thickness_A": 21.9, "surface_cell": {"a": 3.52, "b": 6.64, "gamma": 90.0}}}, "ground_state": {"method": "r²SCAN+rVV10", "program": "dft", "energy_above_hull_meV_per_atom": 0, "magnetic_order": "none"}, "run_times": {"this_property": ["The learned potential PET-OMat, first guess at the structure, which DFT may not use (8 atoms): 10 s on 4 vCPUs (AMD EPYC).", "The learned potential PET-OMat, screening and relaxations of candidate slabs, 3 runs (at most 128 atoms): from 59 s (1 face) to 4.4 min (14 faces) on 16 vCPUs (AMD EPYC), summing to 6.7 min.", "r²SCAN+rVV10 relaxation in a fixed cell, 6 runs (cell with vacuum): from 11 s (24 atoms, 15 k-points, 3 steps) to 38 s (64 atoms, 6 k-points, 4 steps) on 16 vCPUs, summing to 2.0 min.", "r²SCAN+rVV10 single point, 7 runs (cell with vacuum): from 9 s (24 atoms, 24 k-points) to 33 s (64 atoms, 12 k-points) on 16 vCPUs (AMD EPYC), summing to 2.3 min.", "r²SCAN+rVV10 single point, 5 runs: from 6 s (8 atoms, 120 k-points) to 26 s (32 atoms, 4 k-points, cell with vacuum) on 4 vCPUs (AMD EPYC), summing to 64 s.", "r²SCAN+rVV10 single point with band energies, 3 runs (cell with vacuum): from 25 s (32 atoms, 24 k-points, bands at 28 k-points) to 77 s (64 atoms, 12 k-points, bands at 20 k-points) on 16 vCPUs (AMD EPYC), summing to 2.4 min.", "r²SCAN+rVV10 single point with band energies, 2 runs (8 atoms, bands at 1 k-point): 6 s (72 k-points) and 7 s (128 k-points) on 4 vCPUs (AMD EPYC).", "HSE06 single point with band energies (8 atoms, 128 k-points, bands at 3 k-points): 30 s on 16 vCPUs (Intel Xeon).", "HSE06 single point, 3 runs (cell with vacuum): from 1.9 min (24 atoms, 8 k-points) to 13 min (40 atoms, 4 k-points) on 16 vCPUs (AMD EPYC), summing to 18 min.", "Together these used 8.7 vCPU-hours.", "These runs were for 3 cuts of its faces together."]}}